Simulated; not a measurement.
{"formula": "Au2GeBi", "space_group": "R-3m", "property": "Bader charges", "method": {"name": "r²SCAN, with Bader's analysis of the density", "program": "our DFT code", "known_error": "In our tests on over 100 crystals, our DFT code's and VASP's mean charges of an element differed by 0.01 e in the median, and by about 0.3 e at most, in perchlorates, where our DFT code's match a calculation with all the electrons."}, "notes": ["A Bader charge is not an oxidation state: in a salt it's usually smaller, and in an alloy it also counts how the atoms share the space.", "Our own script averages the atoms' charges, and gives any maximum of the density on a bond between two like atoms of a non-metal or metalloid to those atoms.", "Electrons between the atoms, as in an electride, count as an atom's unless the density has a maximum there.", "The values leave out spin–orbit coupling."], "structure": {"cell": {"a": 4.034, "c": 18.818}, "sites": [["Au", "6c", 0, 0, 0.2649], ["Ge", "3a", 0, 0, 0], ["Bi", "3b", 0, 0, 0.5]], "relaxed_in": "r²SCAN", "starting_structure": "a calculated one from the Alexandria database"}, "values": {"mean_charges_e": {"Au": -0.56, "Ge": 0.47, "Bi": 0.66}, "mean_basin_volumes_Å3": {"Au": 23.7, "Ge": 16.2, "Bi": 24.8}}, "ground_state": {"method": "r²SCAN", "program": "our DFT code", "energy_above_hull_meV_per_atom": 78, "magnetic_order": "none"}, "run_times": {"this_property": ["Our DFT code, r²SCAN single point with Bader charges (4 atoms, 2,560 k-points): 20 s on 4 vCPUs (Intel Xeon)."]}}